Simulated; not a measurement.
{"formula": "C26H34N2O4S4", "space_group": "P-1", "property": "relaxed structure and formation energy", "method": {"name": "r²SCAN+rVV10", "program": "dft", "known_error": "On molecular and organic crystals with hydrogen in our tests, none with a Hubbard U, it put 14 formation energies 0.1 eV per atom below their measured enthalpies, and made volumes 5% too small, on average. Its competing phases and elements may have used any of our builds. Put on one zero, their energies agreed within 0.13 meV per atom in nine of ten, but about one magnetic run in fifty ended in another state."}, "notes": ["The hull is built from a list of measured and predicted phases of these elements, in the same method. Most of those were relaxed by a learned potential and then loosely by DFT, which in a few left the potential's cell as it was.", "The formation energy leaves out zero-point energy, which matters with so much hydrogen.", "The cohesive energy is relative to free atoms, and not to free molecules.", "An organic compound can lie far above the hull and still keep, since its bonds change only over high barriers.", "The groups are judged by their atoms' distances, and leave out bonds to metals.", "A label such as C1 counts that element's sites, in the structure's order.", "The formation energy is relative to graphite, H₂ molecules, O₂ molecules, N₂ molecules and orthorhombic S₈.", "Our list of phases has no other structure of this formula, so none was compared."], "caution": "Some of these results are doubtful; see the notes after them.", "values": {"formation_energy_eV_per_atom": -0.161, "energy_above_hull_meV_per_atom": 168, "cohesive_energy_eV_per_atom": 4.63, "band_gap_eV": 1.09, "gap_is_direct": false, "least_direct_gap_eV": 1.31, "density_g_per_cm3": 1.48, "volume_Å3_per_atom": 9.06, "magnetic_order": "none", "covalent_groups_of_non_metals_per_formula_unit": {"C26H34N2O4S4": 1}, "dimensions_of_bonding": 0, "is_polar": false, "nearest_neighbours_Å": {"C–H": 1.08, "C–O": 1.22, "N–N": 1.28, "C–N": 1.38, "C–C": 1.39, "C–S": 1.73}, "neighbours": {"C1 and C3": "2 H at 1.09 Å (109 to 110° apart), 1 C at 1.52 Å and 1 S at 1.81 Å (C–C–S 105 to 107°)", "C2, C4 and C7": "3 H at 1.09 Å and 1 C at 1.51 to 1.52 Å", "C5 and C11": "1 H at 1.08 Å and 2 C at 1.39 to 1.40 Å (C–C–C 120 to 121°)", "C6 and C9": "2 C at 1.39 to 1.43 Å (119 to 120° apart) and 1 S at 1.73 to 1.75 Å", "C8": "2 O at 1.22 and 1.34 Å (124° apart) and 1 C at 1.48 Å", "C10": "3 C (1 at 1.39, 1 at 1.40 and 1 at 1.48 Å)", "C12": "1 N at 1.38 Å and 2 C at 1.43 Å", "C13": "2 H at 1.09 Å (109° apart), 1 O at 1.45 Å and 1 C at 1.51 Å (O–C–C 111°)", "H1, H2, H3, H4, H5, H6, H7, H8, H9, H10, H11, H12, H13, H14, H15, H16 and H17": "1 C at 1.08 to 1.09 Å", "O1": "1 C at 1.22 Å", "O2": "2 C at 1.34 and 1.45 Å (117° apart)", "N": "1 N at 1.28 Å and 1 C at 1.38 Å (N–N–C 117°)", "S1 and S2": "2 C at 1.73 to 1.81 Å (104° apart)"}, "lowest_mixture_of_other_formulas": [{"formula": "CH4", "space_group": "I-43m", "share_of_atoms": 0.321, "formation_energy_eV_per_atom": -0.258, "structure_is_from": "the Materials Project"}, {"formula": "C", "share_of_atoms": 0.307}, {"formula": "H2O", "space_group": "R-3", "share_of_atoms": 0.171, "formation_energy_eV_per_atom": -1.067, "structure_is_from": "the Materials Project"}, {"formula": "(NH4)2S5", "space_group": "P2_1/c", "share_of_atoms": 0.161, "formation_energy_eV_per_atom": -0.3, "structure_is_from": "the Materials Project"}, {"formula": "(NH4)2S", "space_group": "Fm-3m", "share_of_atoms": 0.039, "formation_energy_eV_per_atom": -0.377, "structure_is_from": "OQMD"}], "energy_above_that_mixture_meV_per_atom": 168}, "structure": {"cell": {"a": 7.046, "b": 8.003, "c": 12.425, "alpha": 87.63, "beta": 83.18, "gamma": 65.81}, "sites": [["C", "2i", 0.032, 0.2897, 0.153], ["C", "2i", 0.0744, 0.7709, 0.3707], ["C", "2i", 0.0922, 0.1694, 0.5321], ["C", "2i", 0.1641, 0.3974, 0.1199], ["C", "2i", 0.2852, 0.8585, 0.7635], ["C", "2i", 0.2936, 0.7204, 0.6969], ["C", "2i", 0.3201, 0.7731, 0.0564], ["C", "2i", 0.404, 0.0922, 0.8118], ["C", "2i", 0.4167, 0.2473, 0.4221], ["C", "2i", 0.4239, 0.9424, 0.7387], ["C", "2i", 0.4288, 0.1102, 0.3519], ["C", "2i", 0.4428, 0.6645, 0.6024], ["C", "2i", 0.4532, 0.6983, 0.1484], ["H", "2i", 0.0044, 0.7962, 0.2945], ["H", "2i", 0.0207, 0.1946, 0.4563], ["H", "2i", 0.0684, 0.701, 0.9096], ["H", "2i", 0.0645, 0.5414, 0.1072], ["H", "2i", 0.1299, 0.1454, 0.1658], ["H", "2i", 0.174, 0.8456, 0.369], ["H", "2i", 0.1738, 0.6249, 0.375], ["H", "2i", 0.1539, 0.8405, 0.0859], ["H", "2i", 0.1971, 0.0246, 0.5369], ["H", "2i", 0.1723, 0.9051, 0.8344], ["H", "2i", 0.2653, 0.3892, 0.1819], ["H", "2i", 0.2619, 0.3395, 0.0445], ["H", "2i", 0.3412, 0.6599, 0.0033], ["H", "2i", 0.3259, 0.0409, 0.3686], ["H", "2i", 0.366, 0.8704, 0.0082], ["H", "2i", 0.3947, 0.6174, 0.2043], ["H", "2i", 0.3838, 0.3844, 0.8807], ["O", "2i", 0.2672, 0.1515, 0.8873], ["O", "2i", 0.4465, 0.8459, 0.2144], ["N", "2i", 0.4355, 0.5262, 0.5431], ["S", "2i", 0.1263, 0.6079, 0.7218], ["S", "2i", 0.2368, 0.3111, 0.5371]], "relaxed_in": "r²SCAN+rVV10", "before_relaxation": {"source": "a measured one from the Crystallography Open Database", "space_group": "P-1", "cell": {"a": 7.215, "b": 8.092, "c": 12.545, "alpha": 87.96, "beta": 82.96, "gamma": 66.84}, "sites": [["C", "2i", 0.0219, 0.2883, 0.1576], ["C", "2i", 0.0679, 0.7721, 0.3731], ["C", "2i", 0.0968, 0.1692, 0.5309], ["C", "2i", 0.1553, 0.3926, 0.1256], ["C", "2i", 0.2899, 0.8592, 0.7597], ["C", "2i", 0.2992, 0.7213, 0.694], ["C", "2i", 0.322, 0.7736, 0.0602], ["C", "2i", 0.4057, 0.0922, 0.8085], ["C", "2i", 0.4172, 0.2462, 0.4233], ["C", "2i", 0.425, 0.9434, 0.7352], ["C", "2i", 0.4305, 0.1085, 0.3543], ["C", "2i", 0.4457, 0.666, 0.6011], ["C", "2i", 0.4513, 0.702, 0.1496], ["H", "2i", 0.0064, 0.7905, 0.3064], ["H", "2i", 0.0381, 0.1887, 0.4633], ["H", "2i", 0.0658, 0.7043, 0.8967], ["H", "2i", 0.0731, 0.5189, 0.1127], ["H", "2i", 0.1029, 0.1615, 0.1691], ["H", "2i", 0.1476, 0.844, 0.373], ["H", "2i", 0.1569, 0.6452, 0.3774], ["H", "2i", 0.1814, 0.8342, 0.0875], ["H", "2i", 0.188, 0.0428, 0.5361], ["H", "2i", 0.1947, 0.8977, 0.8196], ["H", "2i", 0.2407, 0.3849, 0.1812], ["H", "2i", 0.2424, 0.3404, 0.0599], ["H", "2i", 0.3366, 0.6756, 0.0153], ["H", "2i", 0.3446, 0.0478, 0.3663], ["H", "2i", 0.3685, 0.8534, 0.0181], ["H", "2i", 0.4017, 0.6291, 0.198], ["H", "2i", 0.4102, 0.3685, 0.8771], ["O", "2i", 0.2712, 0.151, 0.8816], ["O", "2i", 0.4455, 0.8482, 0.2157], ["N", "2i", 0.4374, 0.5255, 0.5425], ["S", "2i", 0.1344, 0.608, 0.7193], ["S", "2i", 0.238, 0.3105, 0.5368]]}}, "measured": ["Measured at 150 K: a = 7.215 Å, b = 8.092 Å, c = 12.545 Å, α = 87.96°, β = 82.96° and γ = 66.84° (Kerckhoffs et al., Chemical science, 2022; COD 1567658). The relaxed volume is 5.0% smaller. In the measured cell, the relaxed fractional coordinates put every atom but H within 0.11 Å of its measured place, and every H within 0.23 Å. A measured place of H is often rough, above all where it was found with X-rays, which hardly see H and put it too near the atom that it is bonded to."], "notes_on_the_results": {"notes": ["DFT reaches this structure both by itself and after a learned potential has taken the relaxation's first steps. No distortion of lower symmetry was looked for, except any that an order of spins or orbitals brings, so the crystal may be unstable against one.", "Its volume ends 5% smaller than in the measured structure from which it began. The calculation leaves out thermal and zero-point expansion.", "The strongest bonds, judged by their lengths, form separate C₂₆H₃₄O₄N₂S₄ groups, and the shortest contact between those is H–H at 2.19 Å. Between atoms other than H it is C–O at 3.31 Å.", "No moments survive from a start with parallel spins.", "The band gap is indirect, from the zone-boundary point k = (0, 0.5, 0) to Γ. The least direct gap lies at a point near k = (0.04, −0.24, 0.11). Here k is in the reciprocal axes of the conventional cell.", "In our tests on crystals of molecules, so narrow a gap in r²SCAN+rVV10 was typically 25 to 40% narrower than HSE06's, which may itself be too narrow."]}, "run_times": {"relaxation_and_ground_state": ["The learned potential PET-MAD, first guess at the structure, which DFT may not use (70 atoms): 59 s on 4 vCPUs (AMD EPYC).", "r²SCAN+rVV10 single point, 2 runs (70 atoms, 18 k-points, spin-polarised): 15 to 16 s each on 16 vCPUs (AMD EPYC).", "r²SCAN+rVV10 relaxation, 4 runs (70 atoms): from 13 s (18 k-points, 2 steps) to 45 s (18 k-points, 15 steps) on 16 vCPUs (AMD EPYC), summing to 1.9 min.", "r²SCAN+rVV10 single point with band energies, 3 runs (70 atoms, 18 k-points): from 14 s (bands at 30 k-points) to 33 s (bands at 95 k-points) on 16 vCPUs (AMD EPYC), summing to 67 s.", "Together these used 61 vCPU-minutes."]}}